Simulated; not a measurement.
{"formula": "HfTe2", "space_group": "P-3m1", "property": "one free layer's structure and bands, and the energy to peel it off the crystal", "method": {"name": "r²SCAN+rVV10", "program": "dft", "known_error": "In our tests its exfoliation energies lay within the wide scatter of measurements for three crystals and 35% under the one measurement for a fourth, and of gapless layers only graphene has been compared, whose work function it put 0.3 eV too low."}, "notes": ["The layer's values leave out spin–orbit coupling.", "The shortest contact between the crystal's layers is Te–Te.", "The layer was relaxed with about 14 Å of vacuum between its images, keeping its symmetry, and wasn't tested for distortions or unstable vibrations. Its cell is converged to about 0.3% by its stress, with any steps made between relaxations in fixed cells.", "The space group and the ground state are the bulk crystal's, as are the sizes of the errors in the later notes, though their warnings about the method hold for the layer too."], "caution": "Some of these results are doubtful; see the notes after them.", "values": {"exfoliation_energy_meV_per_Å2": 19.9, "exfoliation_energy_meV_per_atom": 91, "layer_band_gap_eV": 0.0, "layer_band_overlap_eV": 0.04, "layer_work_function_eV": 4.82, "layer_magnetic_order": "none", "layer_thickness_between_outermost_nuclei_Å": 3.49, "layer_strain_when_freed_percent": 0.0, "layer_spacing_in_the_crystal_Å": 6.76, "shortest_contact_between_layers_Å": 4.0}, "structure": {"free_layer": {"layer_group_in_its_standard_setting": "p-3m1", "cell": {"a": 3.977, "b": 3.977, "gamma": 120.0}, "columns": ["element", "x", "y", "height_Å"], "atoms": [["Hf", 0.0, 0.0, 0.0], ["Te", 0.3333, 0.6667, -1.743], ["Te", 0.6667, 0.3333, 1.743]], "relaxed_in": "r²SCAN+rVV10"}, "bulk_crystal": {"cell": {"a": 3.977, "c": 6.757}, "sites": [["Hf", "1a", 0, 0, 0], ["Te", "2d", "1/3", "2/3", 0.258]], "relaxed_in": "r²SCAN+rVV10", "starting_structure": "a calculated one from the Materials Project"}}, "ground_state": {"method": "r²SCAN+rVV10", "program": "dft", "energy_above_hull_meV_per_atom": 0, "magnetic_order": "none"}, "notes_on_the_results": {"notes": ["The layer's bands overlap only slightly, and the method makes gaps too narrow, so the real layer may have one.", "The remaining notes are on the crystal's structure and ground state.", "Spin–orbit coupling takes the ground state's density of states at the Fermi level from 0.12 to 0.21 per eV per atom."]}, "run_times": {"this_property": ["r²SCAN+rVV10 single point, 7 runs (3 atoms): from 8 s (196 k-points, cell with vacuum) to 47 s (1,960 k-points) on 4 vCPUs, summing to 3.8 min.", "r²SCAN+rVV10 single point (3 atoms, 1,960 k-points): 20 s on 16 vCPUs (Intel Xeon).", "r²SCAN+rVV10 relaxation in a fixed cell, 2 runs (3 atoms, 196 k-points, cell with vacuum): 17 s (2 steps) and 28 s (3 steps) on 4 vCPUs.", "r²SCAN+rVV10 single point with band energies, 2 runs (3 atoms, 196 k-points, cell with vacuum): 13 s (bands at 20 k-points) and 28 s (bands at 115 k-points) on 4 vCPUs (Intel Xeon).", "r²SCAN+rVV10 single point with band energies (3 atoms, 196 k-points, bands at 338 k-points, cell with vacuum): 22 s on 16 vCPUs (AMD EPYC).", "Together these used 32 vCPU-minutes."]}}